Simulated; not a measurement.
{"formula": "Ni5Pt7", "space_group": "C2/m", "property": "band gap", "method": {"name": "HSE06, without phonons or spin–orbit coupling", "program": "dft", "known_error": "In our tests HSE06 closed several narrow gaps, of up to 0.3 eV, and an optical one of 0.75 eV. A zero can also be false where the real crystal has a lower symmetry."}, "notes": ["The remaining notes are on the crystal's structure and ground state.", "r²SCAN can give a metal moments that are too large, or that the real one lacks, and can choose the wrong order."], "structure": {"cell": {"a": 11.318, "b": 3.772, "c": 8.574, "beta": 116.67}, "sites": [["Ni", "2a", 0, 0, 0], ["Ni", "4i", 0.1655, 0, 0.4959], ["Ni", "4i", 0.2501, 0, 0.2528], ["Pt", "2d", 0, 0.5, 0.5], ["Pt", "4i", 0.0849, 0, 0.7471], ["Pt", "4i", 0.3385, 0, 0.999], ["Pt", "4i", 0.4025, 0, 0.7374]], "relaxed_in": "r²SCAN", "starting_structure": "a calculated one from the Alexandria database"}, "values": {"band_gap_eV": 0.0}, "ground_state": {"method": "r²SCAN", "program": "dft", "energy_above_hull_meV_per_atom": 45, "band_gap_eV": 0.0, "band_gap_with_spin_orbit_eV": 0.0, "magnetic_order": "ferromagnetic"}, "notes_on_the_results": {"notes": ["Neither spin has a gap at the Fermi level in HSE06."]}, "run_times": {"this_property": ["HSE06 single point with band energies (12 atoms, 108 k-points, bands at 14 k-points, spin-polarised): 9.2 min on 16 vCPUs (Intel Xeon).", "HSE06 single point (12 atoms, 108 k-points, spin-polarised): 94 s on 16 vCPUs (AMD EPYC).", "Together these used 2.9 vCPU-hours."]}}